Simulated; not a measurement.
{"pair": "Zr–Re", "atomic_numbers": [40, 75], "series": ["Short-range repulsion between Zr and another atom", "Short-range repulsion between Re and another atom"], "about": "The energy of two neutral atoms as they're pushed together, over that of the separate atoms in the same method. It sets how an ion scatters and slows in plasma etching, sputtering and implantation. Each value is that of the lowest electronic state found with the nuclei at rest. A real collision can be too fast to stay in that state, and can eject electrons, and in a solid the neighbours change the last few eV.", "method": "All-electron calculations in PySCF, spin-unrestricted, with scalar relativity (spin-free X2C), Gaussian nuclei, density fitting and no spin–orbit coupling. The basis is Dyall's uncontracted all-electron triple-zeta one, to which we added even-tempered diffuse functions, and d and f functions in its gaps. It has no counterpoise correction. Of the functionals, r²SCAN is the main one, and only ωB97M-V has a term for dispersion.", "search": "At each distance r²SCAN searched the spins and the numbers of filled σ, π, δ and φ orbitals, in the like double-zeta basis, with real orbitals and the symmetry C2v. It moved one electron at a time, tried the neighbouring distances' configurations and orbitals, and tried opposite spins on the two atoms. The other methods ranked up to twelve of its configurations within 2 eV of its lowest, in that basis. Its own lowest few and each of theirs were then run in the triple-zeta basis, where each method gives its lowest. They all start from r²SCAN's orbitals, so they can miss a state that it puts higher or lacks, as where Hartree–Fock would part the two spins further, or slide into another of the same symmetry. No solution's stability was tested, so one may be a saddle point, and too high. For each free atom, up to eight within 2 eV were run in every method. A d-block atom was also run from every high-spin filling of its s and d orbitals, and of their hybrids. Under about 100 eV, Hartree–Fock then made a like search of its own for the pair, and gives the lower of its two results. MP2 and CCSD(T) weren't run on that search's states.", "correlated_methods": "CCSD(T) is unrestricted MP2 in the triple-zeta basis, plus the difference between CCSD(T) and MP2 in the double-zeta one, without its highest empty orbitals. For the pair it's the lowest over the configurations that are lowest in r²SCAN, ωB97M-V or MP2. A run with an amplitude over 0.6 has broken down, and isn't counted, for the pair or for an atom. CCSD(T) also needs the same Hartree–Fock determinant in both bases. So under 100 eV it isn't given where a jump in the difference between their MP2 correlation energies suggests otherwise, as at about 0.2% of points. MP2 and CCSD(T) correlate the outer 17 of the 115 electrons, and are given only at distances where a gap still lies between those and the rest. In MP2 tests of four heavy pairs that freeze shallow shells, that raised the repulsion by up to 4% at 20 to 110 eV, and by up to 16% at a few eV.", "formulas": "ZBL, Kr–C and Molière aren't calculations of this pair. They're the general screened Coulomb formulas that simulators of sputtering and implantation use, with the last two on Firsov's screening length, as in SDTrimSP's manual (Mutzke et al., report IPP 2019-02).", "numerical_checks": "A sample of 89 pairs was searched again, about twice as widely. Atoms with open d shells are the hardest to search, and there is one such atom in 39 of those pairs, and two in 14. Of the sample's 1845 distances, the second search was over 0.05 eV lower at 5 (at worst by 0.08 eV, for Mg–La at 2.2 Å, or 4% of its energy of 2.11 eV), and the first at 4 (at worst by 0.12 eV, for Br–Zr at 2 Å, or 7.1% of its energy of -1.67 eV). At 24 test geometries of 12 pairs, a much finer grid, exact integrals on the same density, and dropping fewer nearly dependent functions each moved r²SCAN's repulsion by at most 0.004 eV, and at most 0.7%.", "lab_check": "This sort of pair hasn't been checked against measurements, which we have only for pairs of noble gases. Pairs of noble gases missed our check against 26 curves of 14 pairs, which were fitted to the scattering of fast beams between 1954 and 1974, and mostly come from one review (Leonas, Sov. Phys. Usp. 15, 266 (1973)). At the middles of those curves, from 0.4 to 78 eV, r²SCAN's closest approach is off by a mean 5.4% (the mark was 5%, the signed mean is +3.7% and the worst 13%), CCSD(T)'s by 5.4% and the ZBL formula's by 9.7%. In its changes between pairs, of a mean 0.61 Å, r²SCAN is off by 21% (the mark was a third), with the right sign in 219 of the 222 over 0.1 Å.", "doubts": ["CCSD(T) puts the free Zr atom's configuration that is lowest in r²SCAN 0.7 eV over another. So the two methods' curves end in unlike atoms, and r²SCAN's last few eV are less sure, as are the formulas' errors against them.", "All the methods lack spin–orbit coupling, which is strong in Re. In rough tests of six pairs with W, Pt, Pb or Bi (smeared r²SCAN without spin, in the double-zeta basis), it raised the repulsion by 8 to 48% at 2 to 5 eV, and moved it by up to 5% near 35 eV, and by at most 0.6% over 200 eV. So the last few eV are probably too low, and the free atom's spin needn't be the real one's.", "Some of these results are doubtful; see the notes after them."], "free_atoms_in_r²SCAN": {"Zr": {"spin": 4, "highest_filled_level_eV": -3.19, "spin_in_other_methods": {"LDA": 2, "ωB97M-V": 2, "Hartree–Fock": 2, "MP2": 2, "CCSD(T)": 2}}, "Re": {"spin": 5, "highest_filled_level_eV": -4.91}}, "energies_eV": [{"distance_Å": 0.35, "r²SCAN": 10091.6, "LDA": 10068.9, "PBE0": 10086.0, "ωB97M-V": 10091.5, "Hartree–Fock": 10101.7, "ZBL": 11043.8, "Kr–C": 9921.8, "Molière": 11355.0}, {"distance_Å": 0.4, "r²SCAN": 6929.8, "LDA": 6910.4, "PBE0": 6925.4, "ωB97M-V": 6930.0, "Hartree–Fock": 6940.4, "ZBL": 7590.8, "Kr–C": 6753.5, "Molière": 8085.6}, {"distance_Å": 0.45, "r²SCAN": 4862.9, "LDA": 4846.3, "PBE0": 4859.2, "ωB97M-V": 4862.6, "Hartree–Fock": 4871.6, "ZBL": 5365.7, "Kr–C": 4722.2, "Molière": 5878.3}, {"distance_Å": 0.5, "r²SCAN": 3431.3, "LDA": 3417.9, "PBE0": 3428.3, "ωB97M-V": 3431.0, "Hartree–Fock": 3437.1, "ZBL": 3879.8, "Kr–C": 3376.2, "Molière": 4339.2}, {"distance_Å": 0.6, "r²SCAN": 1811.7, "LDA": 1802.3, "PBE0": 1810.1, "ωB97M-V": 1811.8, "Hartree–Fock": 1816.7, "ZBL": 2138.2, "Kr–C": 1819.3, "Molière": 2442.5}, {"distance_Å": 0.7, "r²SCAN": 1034.6, "LDA": 1027.1, "PBE0": 1033.7, "ωB97M-V": 1035.1, "Hartree–Fock": 1040.7, "MP2": 1034.5, "CCSD(T)": 1036.2, "ZBL": 1242.2, "Kr–C": 1033.9, "Molière": 1417.2}, {"distance_Å": 0.8, "r²SCAN": 612.7, "LDA": 606.3, "PBE0": 612.1, "ωB97M-V": 613.4, "Hartree–Fock": 619.7, "MP2": 613.3, "CCSD(T)": 615.1, "ZBL": 750.6, "Kr–C": 610.3, "Molière": 840.0}, {"distance_Å": 0.9, "r²SCAN": 365.4, "LDA": 360.1, "PBE0": 365.0, "ωB97M-V": 366.2, "Hartree–Fock": 372.4, "MP2": 366.0, "CCSD(T)": 367.9, "ZBL": 468.0, "Kr–C": 370.3, "Molière": 505.9}, {"distance_Å": 1.0, "r²SCAN": 218.8, "LDA": 214.4, "PBE0": 218.5, "ωB97M-V": 219.6, "Hartree–Fock": 225.5, "MP2": 219.1, "CCSD(T)": 221.0, "ZBL": 299.6, "Kr–C": 229.2, "Molière": 308.5}, {"distance_Å": 1.1, "r²SCAN": 131.3, "LDA": 127.5, "PBE0": 131.1, "ωB97M-V": 132.1, "Hartree–Fock": 137.8, "MP2": 131.2, "CCSD(T)": 133.2, "ZBL": 196.3, "Kr–C": 144.1, "Molière": 190.0}, {"distance_Å": 1.2, "r²SCAN": 78.1, "LDA": 74.63, "PBE0": 77.97, "ωB97M-V": 78.97, "Hartree–Fock": 84.63, "MP2": 77.6, "CCSD(T)": 79.79, "ZBL": 131.2, "Kr–C": 91.57, "Molière": 118.0}, {"distance_Å": 1.3, "r²SCAN": 45.25, "LDA": 41.97, "PBE0": 45.14, "ωB97M-V": 46.15, "Hartree–Fock": 51.84, "MP2": 44.28, "CCSD(T)": 46.66, "ZBL": 89.43, "Kr–C": 58.73, "Molière": 73.83}, {"distance_Å": 1.4, "r²SCAN": 24.84, "LDA": 21.68, "PBE0": 24.77, "ωB97M-V": 25.79, "Hartree–Fock": 31.57, "MP2": 23.39, "CCSD(T)": 26.01, "ZBL": 61.99, "Kr–C": 37.94, "Molière": 46.45}, {"distance_Å": 1.5, "r²SCAN": 12.3, "LDA": 9.233, "PBE0": 12.3, "ωB97M-V": 13.33, "Hartree–Fock": 19.23, "MP2": 10.4, "CCSD(T)": 13.27, "ZBL": 43.63, "Kr–C": 24.66, "Molière": 29.38}, {"distance_Å": 1.6, "r²SCAN": 4.834, "LDA": 1.827, "PBE0": 4.908, "ωB97M-V": 5.961, "Hartree–Fock": 12.02, "MP2": 2.527, "CCSD(T)": 5.624, "ZBL": 31.15, "Kr–C": 16.1, "Molière": 18.66}, {"distance_Å": 1.8, "r²SCAN": -1.529, "LDA": -4.464, "PBE0": -1.3, "ωB97M-V": -0.154, "Hartree–Fock": 5.036, "MP2": -4.76, "CCSD(T)": -1.006, "ZBL": 16.45, "Kr–C": 6.951, "Molière": 7.616}, {"distance_Å": 2.0, "r²SCAN": -3.683, "LDA": -6.362, "PBE0": -3.327, "ωB97M-V": -2.077, "Hartree–Fock": 2.292, "MP2": -3.186, "CCSD(T)": -2.765, "ZBL": 9.029, "Kr–C": 3.04, "Molière": 3.147}], "closest_approach": {"about": "The turning point of a head-on collision with that energy in the centre-of-mass frame, by interpolating each method's energies.", "values": [{"energy_eV": 1, "distance_Å": {"r²SCAN": 1.693, "LDA": 1.617, "PBE0": 1.697, "ωB97M-V": 1.739, "MP2": 1.625, "CCSD(T)": 1.708, "ZBL": 2.812, "Kr–C": 2.273, "Molière": 2.263}, "formulas'_errors_in_%_of_r²SCAN's_distance": {"ZBL": 66.1, "Kr–C": 34.3, "Molière": 33.7}, "of_the_methods_but_Hartree–Fock": {"spread_in_%_of_r²SCAN's_distance": 7.2, "against_ZBL": "all stop the atoms closer together"}}, {"energy_eV": 3, "distance_Å": {"r²SCAN": 1.639, "LDA": 1.579, "PBE0": 1.641, "ωB97M-V": 1.669, "Hartree–Fock": 1.93, "MP2": 1.592, "CCSD(T)": 1.653, "ZBL": 2.394, "Kr–C": 2.003, "Molière": 2.011}, "formulas'_errors_in_%_of_r²SCAN's_distance": {"ZBL": 46.1, "Kr–C": 22.2, "Molière": 22.7}, "of_the_methods_but_Hartree–Fock": {"spread_in_%_of_r²SCAN's_distance": 5.5, "against_ZBL": "all stop the atoms closer together"}}, {"energy_eV": 10, "distance_Å": {"r²SCAN": 1.525, "LDA": 1.492, "PBE0": 1.525, "ωB97M-V": 1.538, "Hartree–Fock": 1.641, "MP2": 1.504, "CCSD(T)": 1.536, "ZBL": 1.965, "Kr–C": 1.713, "Molière": 1.739}, "formulas'_errors_in_%_of_r²SCAN's_distance": {"ZBL": 28.8, "Kr–C": 12.3, "Molière": 14.0}, "of_the_methods_but_Hartree–Fock": {"spread_in_%_of_r²SCAN's_distance": 3.0, "against_ZBL": "all stop the atoms closer together"}}, {"energy_eV": 30, "distance_Å": {"r²SCAN": 1.37, "LDA": 1.353, "PBE0": 1.369, "ωB97M-V": 1.375, "Hartree–Fock": 1.41, "MP2": 1.363, "CCSD(T)": 1.377, "ZBL": 1.611, "Kr–C": 1.454, "Molière": 1.495}, "formulas'_errors_in_%_of_r²SCAN's_distance": {"ZBL": 17.6, "Kr–C": 6.2, "Molière": 9.2}, "of_the_methods_but_Hartree–Fock": {"spread_in_%_of_r²SCAN's_distance": 1.7, "against_ZBL": "all stop the atoms closer together"}}, {"energy_eV": 100, "distance_Å": {"r²SCAN": 1.153, "LDA": 1.146, "PBE0": 1.153, "ωB97M-V": 1.154, "Hartree–Fock": 1.166, "MP2": 1.152, "CCSD(T)": 1.156, "ZBL": 1.27, "Kr–C": 1.18, "Molière": 1.235}, "formulas'_errors_in_%_of_r²SCAN's_distance": {"ZBL": 10.2, "Kr–C": 2.4, "Molière": 7.1}, "of_the_methods_but_Hartree–Fock": {"spread_in_%_of_r²SCAN's_distance": 0.9, "against_ZBL": "all stop the atoms closer together"}}, {"energy_eV": 300, "distance_Å": {"r²SCAN": 0.938, "LDA": 0.935, "PBE0": 0.938, "ωB97M-V": 0.939, "Hartree–Fock": 0.943, "MP2": 0.939, "CCSD(T)": 0.94, "ZBL": 1.0, "Kr–C": 0.943, "Molière": 1.006}, "formulas'_errors_in_%_of_r²SCAN's_distance": {"ZBL": 6.5, "Kr–C": 0.5, "Molière": 7.2}, "of_the_methods_but_Hartree–Fock": {"spread_in_%_of_r²SCAN's_distance": 0.5, "against_ZBL": "all stop the atoms closer together"}}, {"energy_eV": 1000, "distance_Å": {"r²SCAN": 0.706, "LDA": 0.705, "PBE0": 0.706, "ωB97M-V": 0.706, "Hartree–Fock": 0.707, "MP2": 0.706, "CCSD(T)": 0.707, "ZBL": 0.742, "Kr–C": 0.706, "Molière": 0.766}, "formulas'_errors_in_%_of_r²SCAN's_distance": {"ZBL": 5.1, "Kr–C": 0.0, "Molière": 8.5}, "of_the_methods_but_Hartree–Fock": {"spread_in_%_of_r²SCAN's_distance": 0.3, "against_ZBL": "all stop the atoms closer together"}}, {"energy_eV": 3000, "distance_Å": {"r²SCAN": 0.52, "LDA": 0.519, "PBE0": 0.52, "ωB97M-V": 0.52, "Hartree–Fock": 0.52, "ZBL": 0.542, "Kr–C": 0.518, "Molière": 0.563}, "formulas'_errors_in_%_of_r²SCAN's_distance": {"ZBL": 4.2, "Kr–C": -0.3, "Molière": 8.4}, "of_the_methods_but_Hartree–Fock": {"spread_in_%_of_r²SCAN's_distance": 0.1, "against_ZBL": "all stop the atoms closer together"}}]}, "momentum_transfer_cross_section": {"about": "The classical scattering integral of 1 − cos θ over the impact area, at that energy in the centre-of-mass frame, by our own quadrature. A calculated curve counts only where it's positive, so the pair's attraction is left out. The nuclear stopping is the energy that the moving atom loses to one at rest, integrated over the impact area, and so is that area times half its loss in a head-on collision. It's for the elements' mean masses, and leaves out electronic stopping.", "values": [{"energy_eV": 100, "area_Å²": {"r²SCAN": 4.7, "LDA": 4.64, "PBE0": 4.7, "ωB97M-V": 4.71, "MP2": 4.7, "CCSD(T)": 4.73, "ZBL": 5.83, "Kr–C": 4.96, "Molière": 5.36}, "formulas'_errors_in_%_of_r²SCAN's_area": {"ZBL": 24.1, "Kr–C": 5.5, "Molière": 14.1}, "nuclear_stopping": {"Zr on Re": {"energy_in_the_laboratory_eV": 149, "eV_Å²": {"r²SCAN": 309.0, "ZBL": 384.0}}, "Re on Zr": {"energy_in_the_laboratory_eV": 304, "eV_Å²": {"r²SCAN": 631.0, "ZBL": 783.0}}}}, {"energy_eV": 300, "area_Å²": {"r²SCAN": 3.21, "LDA": 3.19, "PBE0": 3.2, "ωB97M-V": 3.21, "MP2": 3.21, "CCSD(T)": 3.22, "ZBL": 3.68, "Kr–C": 3.25, "Molière": 3.64}, "formulas'_errors_in_%_of_r²SCAN's_area": {"ZBL": 14.7, "Kr–C": 1.5, "Molière": 13.6}, "nuclear_stopping": {"Zr on Re": {"energy_in_the_laboratory_eV": 447, "eV_Å²": {"r²SCAN": 633.0, "ZBL": 726.0}}, "Re on Zr": {"energy_in_the_laboratory_eV": 912, "eV_Å²": {"r²SCAN": 1290.0, "ZBL": 1480.0}}}}, {"energy_eV": 1000, "area_Å²": {"r²SCAN": 1.9, "LDA": 1.89, "PBE0": 1.9, "ωB97M-V": 1.9, "MP2": 1.9, "CCSD(T)": 1.9, "ZBL": 2.09, "Kr–C": 1.89, "Molière": 2.2}, "formulas'_errors_in_%_of_r²SCAN's_area": {"ZBL": 10.1, "Kr–C": -0.6, "Molière": 15.8}, "nuclear_stopping": {"Zr on Re": {"energy_in_the_laboratory_eV": 1490, "eV_Å²": {"r²SCAN": 1250.0, "ZBL": 1370.0}}, "Re on Zr": {"energy_in_the_laboratory_eV": 3041, "eV_Å²": {"r²SCAN": 2550.0, "ZBL": 2800.0}}}}, {"energy_eV": 3000, "area_Å²": {"r²SCAN": 1.06, "LDA": 1.05, "PBE0": 1.06, "ωB97M-V": 1.06, "ZBL": 1.16, "Kr–C": 1.05, "Molière": 1.25}, "formulas'_errors_in_%_of_r²SCAN's_area": {"ZBL": 9.3, "Kr–C": -0.3, "Molière": 18.3}, "nuclear_stopping": {"Zr on Re": {"energy_in_the_laboratory_eV": 4470, "eV_Å²": {"r²SCAN": 2090.0, "ZBL": 2280.0}}, "Re on Zr": {"energy_in_the_laboratory_eV": 9124, "eV_Å²": {"r²SCAN": 4260.0, "ZBL": 4650.0}}}}]}, "electronic_states": {"about": "In r²SCAN. The screening is the energy as a share of the bare nuclei's repulsion. The spin is the excess of electrons with one spin over those with the other, or 2S. Where S² is well over S(S + 1), the determinant mixes several spin states, and its spin needn't be the true ground state's. Other methods' spins are given where their lowest configuration's differs. A dipole is positive if the second atom's end is. The next configuration's energy is over the lowest's, and is given only where one that was run lies within 1 eV. It has to differ in its numbers of σ, π, δ or φ electrons, or of doubly filled orbitals.", "values": [{"distance_Å": 0.35, "screening": 0.0818, "electrons": "40 σ, 47 π, 24 δ, 4 φ", "spin": 1, "S²": 0.78, "highest_filled_level_eV": -4.06, "dipole_D": -1.63, "next_configuration_eV": 0.19, "starts_tried": 24}, {"distance_Å": 0.4, "screening": 0.0642, "electrons": "41 σ, 48 π, 22 δ, 4 φ", "spin": 3, "S²": 3.76, "highest_filled_level_eV": -3.25, "dipole_D": -3.05, "next_configuration_eV": 0.96, "starts_tried": 20}, {"distance_Å": 0.45, "screening": 0.0507, "electrons": "42 σ, 48 π, 21 δ, 4 φ", "spin": 1, "S²": 0.76, "highest_filled_level_eV": -1.28, "dipole_D": -3.91, "next_configuration_eV": 0.08, "starts_tried": 24}, {"distance_Å": 0.5, "screening": 0.0397, "electrons": "42 σ, 49 π, 20 δ, 4 φ", "spin": 1, "S²": 0.75, "highest_filled_level_eV": -1.97, "dipole_D": -1.0, "next_configuration_eV": 0.14, "starts_tried": 10}, {"distance_Å": 0.6, "screening": 0.0252, "electrons": "43 σ, 48 π, 20 δ, 4 φ", "spin": 1, "S²": 0.75, "highest_filled_level_eV": -2.13, "dipole_D": -2.71, "next_configuration_eV": 0.35, "starts_tried": 8}, {"distance_Å": 0.7, "screening": 0.0168, "electrons": "43 σ, 48 π, 20 δ, 4 φ", "spin": 1, "S²": 0.75, "highest_filled_level_eV": -2.06, "dipole_D": -4.92, "next_configuration_eV": 0.59, "starts_tried": 6}, {"distance_Å": 0.8, "screening": 0.0113, "electrons": "43 σ, 48 π, 20 δ, 4 φ", "spin": 1, "S²": 0.76, "highest_filled_level_eV": -2.41, "dipole_D": -3.06, "next_configuration_eV": 0.99, "starts_tried": 6}, {"distance_Å": 0.9, "screening": 0.00761, "electrons": "43 σ, 48 π, 20 δ, 4 φ", "spin": 1, "S²": 0.75, "highest_filled_level_eV": -2.69, "dipole_D": -2.34, "starts_tried": 6}, {"distance_Å": 1.0, "screening": 0.00506, "electrons": "43 σ, 48 π, 20 δ, 4 φ", "spin": 1, "S²": 0.75, "highest_filled_level_eV": -2.8, "dipole_D": -2.63, "starts_tried": 6}, {"distance_Å": 1.1, "screening": 0.00334, "electrons": "43 σ, 48 π, 20 δ, 4 φ", "spin": 1, "S²": 0.75, "highest_filled_level_eV": -2.83, "dipole_D": -3.1, "starts_tried": 6}, {"distance_Å": 1.2, "screening": 0.00217, "electrons": "43 σ, 48 π, 20 δ, 4 φ", "spin": 1, "S²": 0.75, "highest_filled_level_eV": -2.89, "dipole_D": -3.48, "starts_tried": 18}, {"distance_Å": 1.3, "screening": 0.00136, "electrons": "43 σ, 48 π, 20 δ, 4 φ", "spin": 1, "S²": 0.75, "highest_filled_level_eV": -3.01, "dipole_D": -3.7, "starts_tried": 18}, {"distance_Å": 1.4, "screening": 0.000805, "electrons": "43 σ, 48 π, 20 δ, 4 φ", "spin": 1, "S²": 0.75, "highest_filled_level_eV": -3.2, "dipole_D": -3.79, "starts_tried": 27}, {"distance_Å": 1.5, "screening": 0.000427, "electrons": "43 σ, 48 π, 20 δ, 4 φ", "spin": 1, "S²": 0.75, "highest_filled_level_eV": -3.45, "dipole_D": -3.77, "starts_tried": 32}, {"distance_Å": 1.6, "screening": 0.000179, "electrons": "43 σ, 48 π, 20 δ, 4 φ", "spin": 1, "S²": 0.76, "highest_filled_level_eV": -3.75, "dipole_D": -3.74, "starts_tried": 33}, {"distance_Å": 1.8, "screening": -6.37e-05, "electrons": "43 σ, 48 π, 20 δ, 4 φ", "spin": 1, "S²": 0.76, "highest_filled_level_eV": -3.53, "dipole_D": -3.79, "next_configuration_eV": 0.01, "starts_tried": 36}, {"distance_Å": 2.0, "screening": -0.00017, "electrons": "44 σ, 48 π, 19 δ, 4 φ", "spin": 1, "S²": 0.93, "highest_filled_level_eV": -3.78, "dipole_D": -3.43, "next_configuration_eV": 0.93, "starts_tried": 34}]}, "convergence_with_the_basis": [{"distance_Å": 0.5, "r²SCAN_eV": {"double_zeta": 3452.3, "triple_zeta": 3431.3, "quadruple_zeta": 3425.0}, "triple_over_quadruple_in_%": 0.2}, {"distance_Å": 0.9, "r²SCAN_eV": {"double_zeta": 368.6, "triple_zeta": 365.4, "quadruple_zeta": 362.8}, "triple_over_quadruple_in_%": 0.7}, {"distance_Å": 1.4, "r²SCAN_eV": {"double_zeta": 25.21, "triple_zeta": 24.84, "quadruple_zeta": 24.44}, "triple_over_quadruple_in_%": 1.6}, {"distance_Å": 1.6, "r²SCAN_eV": {"double_zeta": 5.085, "triple_zeta": 4.834, "quadruple_zeta": 4.67}, "triple_over_quadruple_in_%": 3.5}], "against_VASP": {"about": "How close VASP's PAW files can come. These are other runs than those above: r²SCAN without spin and with Fermi smearing of 0.3 eV, for the pair and its atoms, so that both codes treat spin and occupations alike. The values are free energies. VASP had its PBE-made files, a cubic box of 11 Å and the stated cutoff. Its error is against PySCF with all electrons, and includes those of its frozen cores, its overlapping spheres, its cutoff and its box, and that of PySCF's basis. The box's reached 3.5% in tests with Cs, at 3 eV. VASP's error is given as a percentage only where the all-electron repulsion is over 3 eV. A null is a run that didn't converge or finish, as VASP's may not where its spheres overlap far.", "values": [{"distance_Å": 1.1, "all_electrons_eV": 127.6, "VASP_eV": {"Zr_sv and Re at 400 eV": 77.85, "Zr_sv and Re_pv at 400 eV": 119.7, "Zr_sv_GW and Re_sv_GW at 900 eV": 130.1}, "error_in_%": {"Zr_sv and Re at 400 eV": -39.0, "Zr_sv and Re_pv at 400 eV": -6.2, "Zr_sv_GW and Re_sv_GW at 900 eV": 2.0}}, {"distance_Å": 1.2, "all_electrons_eV": 74.4, "VASP_eV": {"Zr_sv and Re at 400 eV": 48.87, "Zr_sv and Re_pv at 400 eV": 75.4, "Zr_sv_GW and Re_sv_GW at 900 eV": 77.24}, "error_in_%": {"Zr_sv and Re at 400 eV": -34.3, "Zr_sv and Re_pv at 400 eV": 1.4, "Zr_sv_GW and Re_sv_GW at 900 eV": 3.8}}, {"distance_Å": 1.3, "all_electrons_eV": 41.56, "VASP_eV": {"Zr_sv and Re at 400 eV": 31.04, "Zr_sv and Re_pv at 400 eV": 45.34, "Zr_sv_GW and Re_sv_GW at 900 eV": 43.33}, "error_in_%": {"Zr_sv and Re at 400 eV": -25.3, "Zr_sv and Re_pv at 400 eV": 9.1, "Zr_sv_GW and Re_sv_GW at 900 eV": 4.3}}, {"distance_Å": 1.4, "all_electrons_eV": 21.16, "VASP_eV": {"Zr_sv and Re at 400 eV": 18.42, "Zr_sv and Re_pv at 400 eV": 24.78, "Zr_sv_GW and Re_sv_GW at 900 eV": 22.0}, "error_in_%": {"Zr_sv and Re at 400 eV": -12.9, "Zr_sv and Re_pv at 400 eV": 17.1, "Zr_sv_GW and Re_sv_GW at 900 eV": 4.0}}, {"distance_Å": 1.5, "all_electrons_eV": 8.636, "VASP_eV": {"Zr_sv and Re at 400 eV": 8.629, "Zr_sv and Re_pv at 400 eV": 11.14, "Zr_sv_GW and Re_sv_GW at 900 eV": 8.966}, "error_in_%": {"Zr_sv and Re at 400 eV": -0.1, "Zr_sv and Re_pv at 400 eV": 29.0, "Zr_sv_GW and Re_sv_GW at 900 eV": 3.8}}, {"distance_Å": 1.6, "all_electrons_eV": 1.158, "VASP_eV": {"Zr_sv and Re at 400 eV": 1.728, "Zr_sv and Re_pv at 400 eV": 2.678, "Zr_sv_GW and Re_sv_GW at 900 eV": 1.28}}, {"distance_Å": 1.8, "all_electrons_eV": -5.576, "VASP_eV": {"Zr_sv and Re at 400 eV": -5.186, "Zr_sv and Re_pv at 400 eV": -5.005, "Zr_sv_GW and Re_sv_GW at 900 eV": -5.564}}, {"distance_Å": 2.0, "all_electrons_eV": -7.467, "VASP_eV": {"Zr_sv and Re at 400 eV": -7.324, "Zr_sv and Re_pv at 400 eV": -7.266, "Zr_sv_GW and Re_sv_GW at 900 eV": -7.48}}, {"distance_Å": 2.2, "all_electrons_eV": -7.34, "VASP_eV": {"Zr_sv and Re at 400 eV": -7.305, "Zr_sv and Re_pv at 400 eV": -7.278, "Zr_sv_GW and Re_sv_GW at 900 eV": -7.344}}, {"distance_Å": 2.4, "all_electrons_eV": -6.404, "VASP_eV": {"Zr_sv and Re at 400 eV": -6.393, "Zr_sv and Re_pv at 400 eV": -6.377, "Zr_sv_GW and Re_sv_GW at 900 eV": -6.396}}]}, "notes_on_the_results": {"doubts": ["At 2 Å a coupled-cluster amplitude is over 0.25, so one determinant describes the pair poorly, and MP2 and CCSD(T) are less sure there.", "At 1.4, 1.5, 1.6, 1.8 Å MP2 is over 1.5 eV and over 10% from CCSD(T), so its second order isn't enough there."]}, "run_times": ["a free atom's levels in PySCF, in r²SCAN and then Hartree–Fock, to choose its frozen core, 2 runs (1 atoms): 7 to 19 s each on 16 vCPUs (AMD EPYC).", "all-electron runs of a free atom in PySCF: a search of its configurations in r²SCAN, and then LDA, PBE0, ωB97M-V, Hartree–Fock, MP2 and CCSD(T), 2 runs (1 atoms): 117 to 161 s each on 16 vCPUs (AMD EPYC).", "all-electron runs of the pair at each distance in PySCF: a search of its configurations in r²SCAN, and then LDA, PBE0, ωB97M-V, Hartree–Fock, MP2 and CCSD(T) (2 atoms): 14,847 s on 32 vCPUs (Intel Xeon).", "a search of the pair's configurations, in all-electron Hartree–Fock in PySCF (2 atoms): 5,770 s on 32 vCPUs (Intel Xeon).", "all-electron runs of a free atom in PySCF, from each high-spin filling of its s and d orbitals: r²SCAN, LDA, PBE0, ωB97M-V, Hartree–Fock, MP2 and CCSD(T), 2 runs (1 atoms): 150 to 197 s each on 16 vCPUs (AMD EPYC, Intel Xeon).", "all-electron r²SCAN single points without spin in PySCF, of the pair and its atoms (2 atoms): 494 s on 16 vCPUs (AMD EPYC)."]}